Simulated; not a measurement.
{"material": "amorphous SiO₂/largely crystalline HfO₂ with an oxide layer of 50% Be and 50% Ga", "family": "dipole layers between amorphous silica and largely crystalline hafnia", "design": {"dopant": "Be", "codopant": "Ga", "share": 50}, "added_cations_1e14_per_cm2": {"Be": 3.63, "Ga": 3.63}, "method": "Learned potentials made this structure. NEP89 quenched the two films, and PET-MAD relaxed them, and then, with every mass set to 25 u, melted the middle of the stack at 5000 K, held it at 3200 K for 4.5 ps, cooled it to 1400 K in 9 ps and then to 100 K, and relaxed it. r²SCAN at 500 eV (PAW, Γ point, dipole correction) then relaxed it for up to 12 steps, towards 0.12 eV/Å. Atoms tagged 0 stayed where the potentials put them, and those tagged 2 moved as one body. The undoped stacks' and crystalline oxides' values were calculated beforehand in the DFT code, with the same PAW files. A threshold shift is the vacuum step of a blank, which is the same stack with a layer of HfO₂, less this stack's.", "check_against_measurements": "This method missed its check: for six elements, differences between mean shifts were 0.32 V off, where 0.25 was allowed and predicting no change gives 0.44. That supports a large change's direction, and not its size. The other quantities are unchecked. No measured shift was compared for Be. No measured shift was compared for Ga.", "limits": "There is no silicon channel, gate metal or fixed charge, and the layer was put at the interface by hand. The potentials have no explicit long-range electrostatics. PET-MAD's energies favour large dipoles more than r²SCAN's do, so it probably exaggerates differences between layers. The slab's free faces can set its gap. The melt's height is fixed by an assumed volume for each oxide, which the added thickness mostly repeats.", "note": "This is one small glass. Its step scatters from glass to glass by 0.6 to 1.2 V, depending on the layer, so only the mean of many is a prediction. A state's shares are as the DFT code divides it among the atoms, and another division would give other shares.", "zero_of_the_shifts": "The blank only adds HfO₂ to HfO₂, which should shift nothing, yet its vacuum step lies 0.26 ± 0.05 V from that of the stack with no layer, for an unknown cause. So the zero of these shifts is unsure by about that much, and those from the blank were mostly more negative than the measured ones.", "threshold_shift_of_all_cells_V": {"mean": 0.03, "standard_error": 0.076, "cells": 126, "mean_from_the_stack_with_no_layer": 0.293}, "r2SCAN": {"vacuum_step_hafnia_less_silica_eV": -2.592, "slab_gap_eV": 3.745, "highest_filled_state_shares": {"O": 0.95, "Si": 0.02, "Hf": 0.0, "Ga": 0.01, "Be": 0.02}, "lowest_empty_state_shares": {"O": 0.39, "Si": 0.0, "Hf": 0.6, "Ga": 0.0, "Be": 0.0}, "threshold_shift_V": 1.49, "largest_force_left_eV_per_angstrom": 0.113, "dopants": {"Be": {"effective_coordination_number": 3.06, "oxygen_bond_angstrom": 1.573, "share_of_its_oxygens_on_Si": 0.4, "share_of_its_oxygens_on_Hf": 0.4}, "Ga": {"effective_coordination_number": 4.0, "oxygen_bond_angstrom": 1.865, "share_of_its_oxygens_on_Si": 0.47, "share_of_its_oxygens_on_Hf": 0.53}}, "Si_O_Si_bridges": 39, "oxygens_on_one_Si": 18, "O_O_bonds": 0}, "structure_from_the_learned_potentials": {"cell_angstrom": [10.5, 10.5, 28.0], "elements": "O Si O Si O O Si Si O Si O Si O O O O Si O O O O Si Si O O O Si O O O O O Si O O O O Si O O O O Si O O Si Si Si O O O Si O O Si O O O O O O Si Si O O O O O Si Si Si Si O O O O O Hf O Hf O Hf O O O O Hf O O O Hf O O O Hf Hf O O O O O Hf O O O Hf O O O O O Hf Hf Hf Hf Hf Hf O O Hf O O O O Hf Hf O Hf O O Hf O Hf O O O O Hf Hf Hf O O O O O O O Ga O Be O Be O Ga Ga O O O Be Ga Be O", "tags": "110001111000001110101000011001101010100010010100000011001001111111111100121211121111221212211211111221221222122112122122212212122222111122121211111111111111111111", "positions_angstrom": [[2.124, 1.433, 14.636], [8.665, 2.3, 10.314], [5.775, 4.204, 5.497], [0.482, 7.724, 6.14], [7.397, 4.171, 7.507], [2.631, 3.837, 9.99], [6.214, 8.59, 16.818], [5.568, 10.398, 10.85], [5.49, 1.347, 11.574], [7.151, 4.893, 6.06], [1.87, 5.605, 8.376], [2.647, 4.184, 8.386], [4.549, 8.046, 6.398], [10.038, 4.964, 7.372], [7.183, 2.536, 9.609], [6.034, 5.774, 10.954], [5.87, 6.948, 9.853], [0.224, 9.252, 5.596], [7.308, 7.734, 9.773], [6.677, 8.81, 7.511], [8.415, 2.144, 11.887], [1.114, 0.074, 6.048], [10.056, 5.0, 5.74], [2.691, 8.866, 8.301], [0.391, 0.531, 7.417], [2.622, 5.906, 11.698], [2.165, 4.358, 11.496], [0.072, 7.45, 7.716], [1.223, 1.496, 5.267], [10.154, 6.073, 9.879], [4.241, 2.649, 14.694], [8.544, 4.627, 5.236], [3.313, 8.802, 9.838], [0.797, 4.043, 5.26], [2.737, 3.383, 12.6], [3.434, 2.932, 5.551], [5.893, 4.641, 15.46], [5.918, 7.465, 7.029], [4.088, 4.281, 7.65], [10.306, 6.548, 5.258], [1.978, 5.354, 15.429], [8.363, 1.619, 7.602], [0.286, 5.98, 8.396], [9.444, 3.648, 9.904], [2.669, 10.062, 6.102], [6.888, 5.34, 12.248], [9.507, 0.617, 8.224], [7.537, 9.067, 8.857], [5.611, 6.534, 8.321], [2.092, 7.518, 6.088], [8.942, 9.605, 8.329], [4.738, 3.371, 6.454], [6.736, 10.263, 9.678], [9.633, 1.127, 9.755], [7.131, 2.637, 7.991], [1.788, 3.089, 7.514], [5.965, 9.328, 11.983], [5.706, 2.26, 7.224], [6.842, 6.506, 6.092], [6.173, 3.964, 12.918], [4.486, 7.718, 10.132], [8.501, 2.48, 15.169], [2.341, 7.414, 12.206], [2.13, 8.391, 10.894], [8.698, 8.658, 11.878], [4.073, 10.194, 10.193], [3.633, 7.879, 13.027], [8.258, 2.12, 16.743], [0.622, 0.891, 15.018], [9.754, 4.869, 10.893], [1.808, 2.898, 5.876], [3.081, 8.616, 6.736], [7.214, 1.796, 14.359], [2.065, 9.043, 22.76], [8.912, 2.712, 19.028], [5.565, 9.041, 22.756], [5.193, 8.164, 15.683], [0.117, 6.988, 18.651], [0.052, 5.645, 17.085], [3.816, 2.644, 22.322], [3.064, 3.066, 18.058], [3.98, 1.454, 18.54], [4.716, 0.063, 14.486], [9.955, 1.977, 14.713], [3.818, 4.113, 20.931], [7.317, 4.112, 20.94], [9.169, 4.048, 17.574], [2.074, 6.6, 22.704], [0.996, 7.5, 13.223], [0.315, 4.116, 20.944], [7.315, 2.639, 22.327], [0.545, 8.152, 17.035], [5.638, 0.315, 19.137], [9.065, 6.599, 22.711], [3.957, 6.789, 18.693], [0.119, 1.412, 18.604], [7.454, 7.518, 16.626], [7.394, 5.119, 17.343], [3.96, 5.443, 17.232], [2.069, 3.792, 22.752], [7.319, 1.387, 20.74], [7.596, 5.928, 15.278], [3.824, 6.642, 20.746], [0.308, 1.39, 20.746], [2.694, 8.287, 18.53], [5.568, 5.231, 21.228], [0.313, 9.362, 20.946], [7.318, 6.64, 20.749], [8.948, 7.94, 18.897], [3.814, 9.361, 20.939], [9.063, 3.791, 22.76], [0.957, 6.982, 15.339], [2.025, 4.538, 17.267], [3.817, 7.893, 22.333], [2.076, 9.575, 17.179], [0.315, 7.895, 22.34], [9.065, 5.232, 21.236], [1.975, 0.43, 18.989], [5.567, 1.348, 22.692], [7.316, 7.892, 22.336], [3.814, 1.387, 20.74], [9.057, 0.2, 18.992], [7.318, 9.359, 20.942], [5.567, 6.597, 22.706], [9.6, 8.585, 13.516], [0.314, 2.644, 22.33], [5.74, 2.648, 18.03], [5.566, 10.475, 21.223], [0.317, 6.642, 20.754], [9.063, 9.043, 22.764], [2.064, 10.479, 21.229], [5.563, 3.79, 22.753], [7.416, 6.72, 18.671], [0.609, 0.525, 16.667], [6.711, 10.162, 16.722], [2.014, 5.679, 18.998], [2.064, 1.352, 22.697], [9.064, 10.479, 21.23], [7.338, 1.29, 18.523], [2.068, 5.232, 21.23], [8.655, 4.115, 15.284], [9.062, 1.349, 22.703], [0.488, 3.109, 17.506], [5.633, 5.52, 19.146], [9.136, 5.431, 19.139], [7.691, 9.392, 14.028], [5.692, 8.033, 18.296], [5.53, 4.365, 17.322], [6.909, 6.372, 13.489], [5.278, 3.748, 14.385], [0.541, 4.446, 11.751], [2.924, 2.62, 13.834], [3.585, 0.496, 16.796], [6.534, 0.038, 14.842], [6.72, 2.238, 12.457], [0.202, 10.059, 14.232], [2.446, 8.558, 15.472], [9.441, 6.94, 14.769], [3.79, 1.172, 15.259], [4.009, 8.828, 14.462], [7.332, 9.045, 12.473], [8.449, 5.141, 11.827]]}, "structure_after_r2SCAN": {"cell_angstrom": [10.5, 10.5, 28.0], "elements": "O Si O Si O O Si Si O Si O Si O O O O Si O O O O Si Si O O O Si O O O O O Si O O O O Si O O O O Si O O Si Si Si O O O Si O O Si O O O O O O Si Si O O O O O Si Si Si Si O O O O O Hf O Hf O Hf O O O O Hf O O O Hf O O O Hf Hf O O O O O Hf O O O Hf O O O O O Hf Hf Hf Hf Hf Hf O O Hf O O O O Hf Hf O Hf O O Hf O Hf O O O O Hf Hf Hf O O O O O O O Ga O Be O Be O Ga Ga O O O Be Ga Be O", "tags": "110001111000001110101000011001101010100010010100000011001001111111111100121211121111221212211211111221221222122112122122212212122222111122121211111111111111111111", "positions_angstrom": [[2.431, 1.517, 14.522], [8.758, 2.332, 10.282], [5.775, 4.204, 5.497], [0.482, 7.724, 6.14], [7.397, 4.171, 7.507], [2.669, 3.836, 9.982], [6.596, 8.748, 16.662], [5.657, 10.447, 10.861], [5.589, 1.401, 11.582], [7.151, 4.893, 6.06], [1.87, 5.605, 8.376], [2.647, 4.184, 8.386], [4.549, 8.046, 6.398], [10.038, 4.964, 7.372], [7.26, 2.592, 9.616], [6.088, 5.808, 10.943], [5.899, 6.968, 9.836], [0.224, 9.252, 5.596], [7.337, 7.744, 9.776], [6.677, 8.81, 7.511], [8.528, 2.174, 11.86], [1.114, 0.074, 6.048], [10.056, 5.0, 5.74], [2.691, 8.866, 8.301], [0.391, 0.531, 7.417], [2.745, 5.982, 11.578], [2.28, 4.427, 11.47], [0.072, 7.45, 7.716], [1.223, 1.496, 5.267], [10.194, 6.102, 9.889], [4.509, 2.786, 14.649], [8.544, 4.627, 5.236], [3.386, 8.885, 9.8], [0.797, 4.043, 5.26], [2.923, 3.514, 12.584], [3.434, 2.932, 5.551], [6.244, 4.749, 15.392], [5.918, 7.465, 7.029], [4.088, 4.281, 7.65], [10.306, 6.548, 5.258], [2.381, 5.571, 15.3], [8.363, 1.619, 7.602], [0.286, 5.98, 8.396], [9.593, 3.65, 9.905], [2.669, 10.062, 6.102], [7.006, 5.418, 12.201], [9.507, 0.617, 8.224], [7.537, 9.067, 8.857], [5.611, 6.534, 8.321], [2.092, 7.518, 6.088], [8.942, 9.605, 8.329], [4.738, 3.371, 6.454], [6.777, 10.293, 9.661], [9.674, 1.122, 9.746], [7.131, 2.637, 7.991], [1.788, 3.089, 7.514], [6.127, 9.397, 12.0], [5.706, 2.26, 7.224], [6.842, 6.506, 6.092], [6.316, 4.05, 12.88], [4.557, 7.8, 10.116], [8.822, 2.636, 15.03], [2.56, 7.483, 12.13], [2.24, 8.505, 10.894], [8.885, 8.702, 11.768], [4.16, 10.262, 10.193], [3.886, 7.877, 12.939], [8.654, 2.296, 16.62], [0.923, 1.002, 14.885], [9.87, 4.88, 10.891], [1.808, 2.898, 5.876], [3.081, 8.616, 6.736], [7.486, 1.956, 14.308], [2.503, 9.26, 22.616], [9.349, 2.91, 18.873], [6.003, 9.258, 22.612], [5.599, 8.308, 15.509], [0.548, 7.177, 18.51], [0.464, 5.834, 16.94], [4.254, 2.861, 22.178], [3.493, 3.246, 17.91], [4.397, 1.628, 18.395], [5.028, 0.194, 14.359], [10.265, 2.095, 14.568], [4.256, 4.33, 20.787], [7.755, 4.329, 20.796], [9.591, 4.231, 17.409], [2.512, 6.817, 22.56], [1.251, 7.611, 13.158], [0.753, 4.333, 20.799], [7.752, 2.856, 22.182], [0.918, 8.347, 16.903], [6.067, 0.503, 19.002], [9.502, 6.816, 22.567], [4.363, 6.988, 18.552], [0.542, 1.607, 18.45], [7.842, 7.688, 16.499], [7.815, 5.296, 17.21], [4.369, 5.637, 17.106], [2.507, 4.009, 22.608], [7.757, 1.604, 20.596], [7.927, 6.086, 15.134], [4.261, 6.858, 20.602], [0.745, 1.607, 20.601], [3.069, 8.46, 18.394], [6.006, 5.448, 21.084], [0.751, 9.579, 20.802], [7.756, 6.857, 20.605], [9.379, 8.122, 18.768], [4.252, 9.578, 20.795], [9.501, 4.008, 22.616], [1.29, 7.15, 15.219], [2.447, 4.722, 17.115], [4.254, 8.11, 22.188], [2.46, 9.742, 17.028], [0.753, 8.112, 22.195], [9.503, 5.448, 21.092], [2.394, 0.612, 18.859], [6.004, 1.564, 22.548], [7.753, 8.109, 22.192], [4.252, 1.604, 20.596], [9.485, 0.401, 18.866], [7.755, 9.576, 20.798], [6.004, 6.814, 22.561], [9.863, 8.706, 13.363], [0.752, 2.86, 22.186], [6.155, 2.832, 17.938], [6.004, 10.692, 21.079], [0.755, 6.859, 20.61], [9.501, 9.26, 22.62], [2.502, 10.696, 21.085], [6.0, 4.006, 22.608], [7.851, 6.914, 18.52], [0.957, 0.678, 16.542], [7.082, 10.319, 16.586], [2.431, 5.853, 18.86], [2.501, 1.568, 22.552], [9.501, 10.696, 21.086], [7.763, 1.479, 18.381], [2.506, 5.449, 21.086], [8.995, 4.269, 15.114], [9.499, 1.566, 22.559], [0.915, 3.296, 17.351], [6.057, 5.707, 19.007], [9.564, 5.621, 18.993], [7.987, 9.538, 13.914], [6.075, 8.211, 18.145], [5.936, 4.546, 17.239], [7.087, 6.489, 13.407], [5.554, 3.875, 14.351], [0.66, 4.514, 11.772], [3.194, 2.736, 13.78], [3.974, 0.661, 16.676], [6.843, 0.194, 14.724], [6.835, 2.326, 12.403], [0.493, 10.153, 14.138], [2.838, 8.716, 15.35], [9.729, 7.077, 14.645], [4.116, 1.285, 15.142], [4.382, 8.928, 14.274], [7.546, 9.128, 12.398], [8.551, 5.14, 11.801]]}, "run_times": ["melt and quench of 2 cells with the learned potential PET-MAD, 64 runs (162 atoms): 2,162 to 5,181 s each on 4 vCPUs (AMD EPYC, Intel Xeon).", "r²SCAN relaxation, 127 runs (162 atoms): 99 to 544 s each on 16 vCPUs (AMD EPYC, Intel Xeon).", "HSE06 single point, 4 runs (162 atoms): 390 to 727 s each on 16 vCPUs (AMD EPYC, Intel Xeon)."]}